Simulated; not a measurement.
{"series": "the step H in the O vacancy → the vacancy + H on a nearby anion, in a cell of charge +1, at the O vacancy of amorphous SiO₂ in a stack of orthorhombic Hf₀.₅Zr₀.₅O₂(100) on amorphous SiO₂, by its depth at interface 1, orthorhombic Hf₀.₅Zr₀.₅O₂(100) under amorphous SiO₂", "what_changes": "its depth, and with it the local bonds and strain, which differ from site to site", "about": "These values are gathered from the members' own records, and the series may have further members that aren't given here. A pair of members is compared in the methods that have both. The methods disagree on it if two put it in opposite orders, each by more than any stated margin, and it's otherwise too close to tell if one is within that margin. Signs are counted likewise. A percentage is null where the mean size is within the margin. Agreement between methods doesn't show that they're right.", "quantities": [{"quantity": "the barrier from the start, in eV", "methods_and_checks": ["Plane-wave PAW DFT, with waves that fade out about a cutoff of 510 eV and end at 561, the one k-point (¼, ¼, ¼) and 0.01 eV of Gaussian smearing. A learned potential proposed each route, and r²SCAN and HSE06 each relaxed its ends and its elastic band, unless a member's note says otherwise. The other hybrids are single points on HSE06's path, and the other functionals on r²SCAN's. Each member has its own lowest route, so the partner atoms can differ, as well as what the series changes. A route has a start and an end. Each is this route's own local minimum, with the reactants or the products side by side, and their lowest form can lie well under it. Against 10 measured activation energies of H₂'s reaction with dangling bonds and of the H's loss, with zero-point terms, HSE06 was 0.35 eV off on average (16% of their size). That missed our marks, but beat predicting no change between like cases. The others' mean misses were: HISS 0.36 eV (17%), r²SCAN 0.39 eV (18%). At the Si and Ge of a channel, its barriers counted from H₂ in the gas were on average 0.33 eV too low (21%), and its energies to free an H atom 0.48 eV too high (18%). Some of the measured barriers count from H₂ dissolved in the oxide, which could move that first error by 0.1 eV (6%) either way. Those are all in Si, SiGe, SiC or SiO₂, and no other material's, passivant's or step's energy was checked."], "members": [{"member": "at a depth of -0.3 Å (O233, which was bonded to one Hf, one Si and one Zr)", "note": "The two paths differ in whether Zr45–O225 and Hf46–H262 change, so some of the functionals' spread may come from that.", "HSE06": 1.3, "HISS": 1.49, "r²SCAN": 1.32}, {"member": "at a depth of 0.6 Å (O145, which was bonded to one Hf and one Si)", "HSE06": 2.3, "HISS": 2.51, "r²SCAN": 2.39}], "agreement": {"margin": 0.05, "all methods": {"on_each_member's_sign": {"agree": 2, "disagree": 0}, "on_each_pair's_order": {"agree": 1, "disagree": 0}}, "HISS against HSE06": {"on_each_member's_sign": {"agree": 2, "disagree": 0}, "on_each_pair's_order": {"agree": 1, "disagree": 0}, "mean_difference": 0.2, "mean_absolute_difference_as_percent_of_the_mean_size": 11.1, "mean_absolute_difference_in_changes_between_members_as_percent_of_their_mean_size": 2.0}, "r²SCAN against HSE06": {"on_each_member's_sign": {"agree": 2, "disagree": 0}, "on_each_pair's_order": {"agree": 1, "disagree": 0}, "mean_difference": 0.055, "mean_absolute_difference_as_percent_of_the_mean_size": 3.1, "mean_absolute_difference_in_changes_between_members_as_percent_of_their_mean_size": 7.0}}}, {"quantity": "the reverse barrier, in eV", "methods_and_checks": ["Plane-wave PAW DFT, with waves that fade out about a cutoff of 510 eV and end at 561, the one k-point (¼, ¼, ¼) and 0.01 eV of Gaussian smearing. A learned potential proposed each route, and r²SCAN and HSE06 each relaxed its ends and its elastic band, unless a member's note says otherwise. The other hybrids are single points on HSE06's path, and the other functionals on r²SCAN's. Each member has its own lowest route, so the partner atoms can differ, as well as what the series changes. A route has a start and an end. Each is this route's own local minimum, with the reactants or the products side by side, and their lowest form can lie well under it. Against 10 measured activation energies of H₂'s reaction with dangling bonds and of the H's loss, with zero-point terms, HSE06 was 0.35 eV off on average (16% of their size). That missed our marks, but beat predicting no change between like cases. The others' mean misses were: HISS 0.36 eV (17%), r²SCAN 0.39 eV (18%). At the Si and Ge of a channel, its barriers counted from H₂ in the gas were on average 0.33 eV too low (21%), and its energies to free an H atom 0.48 eV too high (18%). Some of the measured barriers count from H₂ dissolved in the oxide, which could move that first error by 0.1 eV (6%) either way. Those are all in Si, SiGe, SiC or SiO₂, and no other material's, passivant's or step's energy was checked."], "members": [{"member": "at a depth of -0.3 Å (O233, which was bonded to one Hf, one Si and one Zr)", "note": "The two paths differ in whether Zr45–O225 and Hf46–H262 change, so some of the functionals' spread may come from that.", "HSE06": 0.81, "HISS": 0.9, "r²SCAN": 0.71}, {"member": "at a depth of 0.6 Å (O145, which was bonded to one Hf and one Si)", "HSE06": 0.41, "HISS": 0.44, "r²SCAN": 0.4}], "agreement": {"margin": 0.05, "all methods": {"on_each_member's_sign": {"agree": 2, "disagree": 0}, "on_each_pair's_order": {"agree": 1, "disagree": 0}}, "HISS against HSE06": {"on_each_member's_sign": {"agree": 2, "disagree": 0}, "on_each_pair's_order": {"agree": 1, "disagree": 0}, "mean_difference": 0.06, "mean_absolute_difference_as_percent_of_the_mean_size": 9.8, "mean_absolute_difference_in_changes_between_members_as_percent_of_their_mean_size": 15.0}, "r²SCAN against HSE06": {"on_each_member's_sign": {"agree": 2, "disagree": 0}, "on_each_pair's_order": {"agree": 1, "disagree": 0}, "mean_difference": -0.055, "mean_absolute_difference_as_percent_of_the_mean_size": 9.0, "mean_absolute_difference_in_changes_between_members_as_percent_of_their_mean_size": 22.5}}}, {"quantity": "the reaction energy, in eV", "methods_and_checks": ["Plane-wave PAW DFT, with waves that fade out about a cutoff of 510 eV and end at 561, the one k-point (¼, ¼, ¼) and 0.01 eV of Gaussian smearing. A learned potential proposed each route, and r²SCAN and HSE06 each relaxed its ends and its elastic band, unless a member's note says otherwise. The other hybrids are single points on HSE06's path, and the other functionals on r²SCAN's. Each member has its own lowest route, so the partner atoms can differ, as well as what the series changes. A route has a start and an end. Each is this route's own local minimum, with the reactants or the products side by side, and their lowest form can lie well under it. Against 10 measured activation energies of H₂'s reaction with dangling bonds and of the H's loss, with zero-point terms, HSE06 was 0.35 eV off on average (16% of their size). That missed our marks, but beat predicting no change between like cases. The others' mean misses were: HISS 0.36 eV (17%), r²SCAN 0.39 eV (18%). At the Si and Ge of a channel, its barriers counted from H₂ in the gas were on average 0.33 eV too low (21%), and its energies to free an H atom 0.48 eV too high (18%). Some of the measured barriers count from H₂ dissolved in the oxide, which could move that first error by 0.1 eV (6%) either way. Those are all in Si, SiGe, SiC or SiO₂, and no other material's, passivant's or step's energy was checked."], "members": [{"member": "at a depth of -0.3 Å (O233, which was bonded to one Hf, one Si and one Zr)", "note": "The two paths differ in whether Zr45–O225 and Hf46–H262 change, so some of the functionals' spread may come from that.", "HSE06": 0.5, "HISS": 0.59, "r²SCAN": 0.6}, {"member": "at a depth of 0.6 Å (O145, which was bonded to one Hf and one Si)", "HSE06": 1.89, "HISS": 2.07, "r²SCAN": 1.99}], "agreement": {"margin": 0.05, "all methods": {"on_each_member's_sign": {"agree": 2, "disagree": 0}, "on_each_pair's_order": {"agree": 1, "disagree": 0}}, "HISS against HSE06": {"on_each_member's_sign": {"agree": 2, "disagree": 0}, "on_each_pair's_order": {"agree": 1, "disagree": 0}, "mean_difference": 0.135, "mean_absolute_difference_as_percent_of_the_mean_size": 11.3, "mean_absolute_difference_in_changes_between_members_as_percent_of_their_mean_size": 6.5}, "r²SCAN against HSE06": {"on_each_member's_sign": {"agree": 2, "disagree": 0}, "on_each_pair's_order": {"agree": 1, "disagree": 0}, "mean_difference": 0.1, "mean_absolute_difference_as_percent_of_the_mean_size": 8.4, "mean_absolute_difference_in_changes_between_members_as_percent_of_their_mean_size": 0.0}}}]}